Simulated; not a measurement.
{"property": "XPS core-level shifts at a defect", "host": "In₀.₅Ga₀.₅As, with In and Ga in alternate (001) planes (the real alloy is mostly random)", "formula": "InGaAs2", "space_group": "P-4m2", "defect": "Ti on a site of Ga", "symbol": "Ti_Ga(+1)", "charge": 1, "series": ["Core-level shifts of the host's atoms around a guest on a site of Ga in In₀.₅Ga₀.₅As, with In and Ga in alternate (001) planes (the real alloy is mostly random)"], "method": "Every value is calculated by DFT, and not measured, in the plane-wave PAW program VASP 6.6.1. The cell has 216 sites, on a lattice from r²SCAN in our DFT code, with one mean-value k-point, a cutoff of 410 eV, a finer grid for the density than usual and the PAW files As_GW, Ga_GW, In and Ti_sv. The Ga that gets a hole has Ga_d_GW instead, whose d shell is in the valence, both with the hole and without, but not in the relaxation or the table of atoms. The In that gets a hole has In_d instead, whose d shell is in the valence, both with the hole and without, but not in the relaxation or the table of atoms. The start is the lowest state of this charge in an earlier search of many sites, shapes and spins, in r²SCAN and HSE06. Its relaxation is in the meta-GGA r²SCAN, as a closed shell. That state's bonds, charges and core levels are used to choose at most three atoms, within 5.5 Å of the defect. On that structure, r²SCAN, the screened hybrid HSE06 and the GGA PBEsol give each one's binding energy as the difference of two total energies (ΔSCF), without and with a whole core hole. Its electron leaves the cell, the valence electrons relax, and the atoms and the other core electrons are held. The hole has no spin, and there is no spin–orbit coupling. Such an energy holds a constant of the PAW file, so only its shift is given, from a reference in the same supercell. Our own code aligns each cell with the perfect one by its far atoms' core levels, and takes out the potential of a charged defect's images, as Kumagai and Oba's point charges (Phys. Rev. B 89, 195205) in the crystal's calculated static permittivity. Bader charges are from critic2, with the smooth valence density summed in the whole density's basins, so they can differ from all-electron ones. The warm-ups start from neutral atoms' density, which in a charged cell draws a harmless warning from VASP's mixer (BRMIX).", "definitions": "A positive shift is to a higher binding energy. It's that between two peaks of one sample, with one Fermi level, in the limit of few defects. A defect that moves the Fermi level also moves all the peaks together, which isn't counted. A charged defect's own potential is counted, with no screening by free carriers or by a nearby defect of the other sign. The initial-state part is from the Kohn–Sham core level in the ground state, and the screening part is the rest, which is negative where the electrons screen the hole better than at the reference. The final state is the one that an SCF with a closed shell reached, and there are no satellites, widths or intensities. Few atoms lie beside a dilute defect, so a shift doesn't show that its peak could be seen. A small v is a vacancy.", "lab_check": "This method missed its lab check, whose mark was a mean miss of 25%. On 36 shifts of a host's atom with one or two known bonds changed, r²SCAN's mean miss was 0.63 eV, or 56% of the measured shifts' mean size (59% in HSE06 and 52% in PBEsol). Of the 34 that were measured at 0.3 eV or more, it gave 33 the right sign and 1 almost no shift, but it gave the smaller shift of Si–H in silicon the wrong sign. All are lines of O, C, Si, Ge or As, so no metal's line was checked, and none was measured at a lone defect in a bulk crystal. They are of the same bond at a surface, at an interface or in a film, where its strain, screening and charge differ. Our shift was too large in 13 of the 14 where our defect was charged (mostly O–H), and too small in 15 of the 22 where it was neutral. On 6 shifts between two forms of a guest, mostly in heavily doped or implanted samples, r²SCAN's mean miss was 2.55 eV (89%), with every sign right. Most of that miss is from two shifts in SiO₂ between forms of opposite charge, which it made about 2.5 times too large.", "known_error": "In our tests in r²SCAN, a cell about twice as large moved 35 shifts at 16 charged defects by a mean 0.02 eV (1.5% of their mean size) and at most 0.08, and 12 shifts at 6 neutral ones by a mean 0.04 eV (6%) and at most 0.15, at a deep defect in silicon. A cutoff of 600 eV with harder PAW files for the light elements moved 20 shifts by a mean 0.01 eV (0.7%). Like atoms' core levels in the perfect cells differ by up to 0.04 eV, and mostly by under 0.01, so a shift of under 0.1 eV means little. Searching 47 defects again, with three times the random moves, found a state that was over 0.1 eV lower at 5 of their 154 stable charges (3%), all in oxides.", "notes": ["Ti's own line isn't given, as this defect is the reference for Ti's other forms in this crystal.", "With one k-point, atoms that should be alike beside a deep defect in silicon can differ in their places and shifts, and the most shifted of them is the one given. This host's narrow gap probably gives it the same error.", "This PAW file for As freezes the shallow 3d shell that holds the hole, which can put its shifts off, above all beside O or F. "], "lines": [{"line": "As 3d", "atom": "As2", "which": "the As whose bonds the defect changes most, or one of several such, which is on or near a site of its own, 2.5 Å from the nearest part of the defect", "neighbours_in_r²SCAN": "1 Ti at 2.48 Å, 1 Ga at 2.51 Å and 2 In at 2.67 Å", "Bader_charge_in_r²SCAN_e": -0.89, "against": "the line of As in the perfect crystal", "shift_eV": {"r²SCAN": 0.12, "HSE06": 0.15, "PBEsol": 0.08}, "agreement_between_methods": "The three methods don't settle the sign, as at least one is within 0.1 eV of zero. They span 0.07 eV, or 60% of their mean size.", "parts_in_r²SCAN_eV": {"initial_state": 0.12, "screening": 0.0}, "alignment_and_images_included_in_r²SCAN_eV": 0.15, "reference_sites_in_r²SCAN": [{"neighbours": "2 Ga at 2.48 Å and 2 In at 2.63 Å", "Bader_charge_e": -0.69}]}, {"line": "In 3d", "atom": "In13", "which": "of the In at and around the defect, the one with the largest initial-state shift, which is on or near a site of its own, 4.2 Å from the nearest part of the defect", "neighbours_in_r²SCAN": "4 As at 2.62 to 2.67 Å", "Bader_charge_in_r²SCAN_e": 0.71, "against": "the line of In in the perfect crystal", "shift_eV": {"r²SCAN": 0.24, "HSE06": 0.25, "PBEsol": 0.21}, "agreement_between_methods": "The three methods agree on the sign. They span 0.04 eV, or 17% of their mean size.", "parts_in_r²SCAN_eV": {"initial_state": 0.25, "screening": -0.01}, "alignment_and_images_included_in_r²SCAN_eV": 0.15, "reference_sites_in_r²SCAN": [{"neighbours": "4 As at 2.63 Å", "Bader_charge_e": 0.71}]}, {"line": "Ga 2p", "atom": "Ga17", "which": "of the Ga at and around the defect, the one with the largest initial-state shift, which is on or near a site of its own, 4.2 Å from the nearest part of the defect", "neighbours_in_r²SCAN": "4 As at 2.46 to 2.51 Å", "Bader_charge_in_r²SCAN_e": 0.68, "against": "the line of Ga in the perfect crystal", "shift_eV": {"r²SCAN": 0.22, "HSE06": 0.23, "PBEsol": 0.19}, "agreement_between_methods": "The three methods agree on the sign. They span 0.04 eV, or 19% of their mean size.", "parts_in_r²SCAN_eV": {"initial_state": 0.23, "screening": -0.01}, "alignment_and_images_included_in_r²SCAN_eV": 0.15, "reference_sites_in_r²SCAN": [{"neighbours": "4 As at 2.48 Å", "Bader_charge_e": 0.68}]}], "structure_in_r²SCAN": {"shape": "One Ti lies on a 4-fold site of Ga, with 4 As at 2.48 Å.", "largest_force_eV_per_Å": 0.02, "triplet_above_the_closed_shell_at_this_structure_and_k_point_eV": 0.64, "nearest_and_most_shifted_atoms": {"columns": "atom, x, y and z (Å from the defect's middle), Bader charge (e), and initial-state shift (eV; As 3d, Ga 2p and In 3d) from its own site in the perfect crystal, or for one of the defect's own atoms from its reference. The initial-state shifts of Ga and In are rough here, with the d shell frozen, which has moved them by up to 0.6 eV, or more than their size", "rows": ["Ti1 0.000 0.000 0.000 +1.50 –", "As2 0.002 2.094 1.326 -0.89 +0.12", "As3 2.103 0.015 -1.320 -0.88 +0.12", "As4 -2.102 0.016 -1.322 -0.88 +0.12", "As5 0.002 -2.092 1.337 -0.88 +0.13", "In6 -2.074 -2.083 -2.962 +0.71 +0.28", "In7 2.078 -2.083 -2.962 +0.71 +0.29", "In8 -2.093 -2.061 2.978 +0.71 +0.28", "In9 2.098 -2.061 2.978 +0.71 +0.28", "In10 -2.073 2.110 -2.964 +0.71 +0.28", "In11 2.077 2.109 -2.963 +0.71 +0.28", "In12 -2.091 2.087 2.978 +0.71 +0.29", "In13 2.096 2.086 2.978 +0.71 +0.29", "Ga14 0.002 -4.201 -0.014 +0.68 +0.24", "Ga15 -4.206 0.008 0.032 +0.68 +0.23", "Ga16 4.209 0.007 0.032 +0.68 +0.23", "Ga17 0.002 4.213 -0.014 +0.68 +0.24"]}, "primitive_cell_Å": ["4.1530 0.0000 0.0000", "0.0000 4.1530 0.0000", "0.0000 0.0000 5.9224"], "supercell_matrix": [[3, -3, 0], [3, 3, 0], [0, 0, 3]], "nearest_image_Å": 17.6}, "run_times": ["r²SCAN relaxation in VASP, with core levels and a triplet's single point (216 atoms): 2,442 s on 16 vCPUs (AMD EPYC).", "r²SCAN relaxation of the perfect cell in VASP, with core levels (216 atoms): 1,506 s on 16 vCPUs (AMD EPYC).", "r²SCAN single point in VASP, and its Bader charges in critic2, 2 runs (216 atoms): 797 to 931 s each on 16 vCPUs (AMD EPYC, Intel Xeon).", "r²SCAN single points without a core hole and with each, in VASP, from a semilocal warm-up, 6 runs (216 atoms): 770 to 2,804 s each on 16 vCPUs (AMD EPYC, Intel Xeon).", "HSE06 single point without a core hole, in VASP, from a semilocal warm-up, 6 runs (216 atoms): 2,165 to 5,967 s each on 16 vCPUs (AMD EPYC, Intel Xeon).", "HSE06 single point with a core hole, in VASP, from a semilocal warm-up, 6 runs (216 atoms): 2,035 to 3,504 s each on 16 vCPUs (AMD EPYC).", "PBEsol single points without a core hole and with each, in VASP, from a semilocal warm-up, 6 runs (216 atoms): 593 to 1,661 s each on 16 vCPUs (AMD EPYC).", "PBEsol single point without a core hole, in VASP, from a semilocal warm-up (216 atoms): 262 s on 16 vCPUs (AMD EPYC)."]}